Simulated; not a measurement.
{"formula": "NiMoO4", "space_group": "P2/c", "property": "core-level shift in X-ray photoemission", "of": {"line": "O 1s", "reference": "IrO₂, in space group 136"}, "method": {"name": "r²SCAN without a U or spin–orbit coupling, with a core electron taken out of one atom in a supercell of 96 atoms, and the valence electrons relaxed (ΔSCF). Our own script subtracts the reference crystal's result", "program": "VASP 6.6.1, with our DFT code and pydefect 0.10.1 for a charged supercell's images", "known_error": "Our only tests on magnets were ten lines of Fe, Co, Ni, NiO, Co₃Sn₂S₂, CuBi₂O₄ and VN (to which r²SCAN gives moments), of which divalent Cu's lay 1.5 eV below the measured one, and the others from 0.7 below to 0.4 above, while in ionic oxides without moments most lines were about 1 eV too high."}, "notes": ["The spins were started in the crystal's antiferromagnetic order, but without its U. The reference, IrO₂, is calculated with no moments allowed, so any shift includes what the moments themselves do.", "The hole leaves the supercell charged. The screening part includes a correction of +0.33 eV for its periodic images, with the electrons' permittivity of 5.8 to 6.9 that our DFT code gives in PBEsol+U.", "Counted from the valence band's top, as the known error's measurements of such crystals are too, a shift tells as much of that top as of the atom's charge. Counted from the Fermi level, as most spectra are, the line would lie higher by up to that top's real distance from the conduction band. The top is r²SCAN's, whose error differs between kinds of state, so a small shift between two crystals with unlike tops may be the functional's.", "The sites of O are numbered as the structure lists them, and a value without a site is the mean over its atoms.", "A positive shift is a higher binding energy than the reference's. The initial-state part is from the level's depth in the ground state, and the screening part is positive where the hole is screened less well than in the reference. Satellites, vibrations and surfaces are left out.", "The level's depth is from the crystal's own cell, and the screening part from two runs of the supercell with the same settings, with the hole and without. There the hole's atom is a species of its own, and the others may have softer PAW files.", "The reference was calculated at its measured structure.", "The remaining notes are on the crystal's structure and ground state.", "In our tests on oxides of divalent Mn or Ni, the gap in r²SCAN with a U was mostly too narrow, by up to 1.8 eV.", "r²SCAN+U can choose the wrong magnetic order, or give one to a crystal that really has none."], "values": {"binding_energy_from_the_valence_band_top_eV": 528.59, "binding_energy_shift_eV": -1.41, "initial_state_part_eV": -2.26, "screening_part_eV": 0.85, "binding_energy_from_the_valence_band_top_by_site_eV": {"O1": 528.87, "O2": 528.31}, "binding_energy_shift_by_site_eV": {"O1": -1.13, "O2": -1.69}, "initial_state_part_by_site_eV": {"O1": -1.97, "O2": -2.55}, "screening_part_by_site_eV": {"O1": 0.84, "O2": 0.85}, "counted_from": "the valence band's top", "reference_counted_from": "the Fermi level"}, "structure": {"cell": {"a": 4.603, "b": 5.687, "c": 4.871, "beta": 90.77}, "sites": [["Ni", "2e", 0, 0.1611, 0.25], ["Mo", "2f", 0.5, 0.6862, 0.25], ["O", "4g", 0.2425, 0.122, 0.9056], ["O", "4g", 0.2798, 0.3922, 0.4341]], "relaxed_in": "r²SCAN+U (U = 2.4 eV on Ni and 2.7 eV on Mo)", "starting_structure": "a calculated one from the Materials Project"}, "ground_state": {"method": "r²SCAN+U", "program": "our DFT code", "energy_above_hull_meV_per_atom": 0, "magnetic_order": "antiferromagnetic"}, "run_times": {"this_property": ["Our DFT code, PBEsol+U DFPT permittivity and Born charges with their ground state (24 atoms, 72 k-points, further k-points of its own for the field's response, spin-polarised): 83 s on 16 vCPUs (AMD EPYC).", "pydefect, image-charge correction: 2 s on 4 vCPUs (AMD EPYC).", "Its runs, timed or not, include those on its reference."]}}